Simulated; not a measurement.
{"formula": "NiOF3", "space_group": "P-1", "property": "magnetic ground state among collinear orders", "method": {"name": "r²SCAN+U+rVV10 (U = 2.4 eV on Ni)", "program": "dft", "known_error": "On oxides and halides with a U in our tests, it told rightly whether a magnet has a net moment or is an antiferromagnet in 158 of 184, missed measured ordered moments by 0.3 μB on average, and gave an order to 10 of 11 that really have none. Its competing phases and elements may have used any of our builds. Put on one zero, their energies agreed within 0.13 meV per atom in nine of ten, but about one magnetic run in fifty ended in another state."}, "notes": ["The moments are spins alone, and a site's is that within a sphere whose radius is about 0.4 of its atom's shortest bond.", "A label such as Ni1 counts that element's sites, in the structure's order.", "In our tests on five chlorides and bromides, the gap in r²SCAN with a U was up to 1.5 eV too narrow. We have tested no fluoride, whose gap may be several eV too narrow.", "With a U, an order of the d orbitals can distort a crystal far more than it really does."], "caution": "Some of these results are doubtful; see the notes after them.", "values": {"magnetic_order": "antiferromagnetic", "kind_of_order_is_decided_in_this_method": true, "net_moment_μB_per_formula_unit": 0.0, "site_moments_μB": {"Ni1": [0.97, -0.97], "Ni2": [1.66, -1.66], "O1": [0.38, -0.38], "O2": [0.29, -0.29], "F5": [0.09, -0.09], "F6": [0.15, -0.15], "F2": [0.04, -0.04], "F4": [0.03, -0.03]}, "list_of_orders_from_another_structure_or_filling": [{"order": "parallel spins", "energy_meV_per_magnetic_atom": 0}, {"order": "the ground state's order (spins opposed in half of the Ni–Ni pairs at 3.02 Å, 1/4 at 3.06 Å, 1/4 at 4.78 Å and half at 4.82 Å)", "energy_meV_per_magnetic_atom": 13.6}, {"order": "spins opposed in none of the Ni–Ni pairs at 3.02 Å, all at 3.06 Å, none at 4.78 Å and all at 4.82 Å", "energy_meV_per_magnetic_atom": 24}, {"order": "spins opposed in all of the Ni–Ni pairs at 3.02 Å, half at 3.06 Å, half at 4.78 Å and all at 4.82 Å", "energy_meV_per_magnetic_atom": 37}]}, "structure": {"cell": {"a": 5.865, "b": 6.042, "c": 6.874, "alpha": 89.02, "beta": 78.12, "gamma": 80.23}, "sites": [["Ni", "2i", 0.0829, 0.1134, 0.1602], ["Ni", "2i", 0.0983, 0.606, 0.1662], ["O", "2i", 0.4292, 0.7828, 0.5442], ["O", "2i", 0.4506, 0.2914, 0.6023], ["F", "2i", 0.0256, 0.1111, 0.6799], ["F", "2i", 0.0377, 0.6232, 0.669], ["F", "2i", 0.183, 0.3333, 0.9746], ["F", "2i", 0.1836, 0.8456, 0.9508], ["F", "2i", 0.3503, 0.0627, 0.2356], ["F", "2i", 0.3924, 0.5459, 0.2442]], "relaxed_in": "r²SCAN+U+rVV10 (U = 2.4 eV on Ni)", "starting_structure": "a calculated one from the Alexandria database"}, "ground_state": {"method": "r²SCAN+U+rVV10", "program": "dft", "energy_above_hull_meV_per_atom": 76}, "notes_on_the_results": {"notes": ["By their coarse meshes of k-points, the list's energies can be several meV off.", "The runs in the list of orders had another structure, spin state or filling of the orbitals than the ground state, so their energies don't measure the coupling of its spins.", "The crystal's relaxation began in space group C2/m with 10 atoms in the primitive cell, and didn't keep that symmetry.", "Spins are opposed in all of the Ni1–Ni2 pairs at 2.99 Å and in none of the Ni1–Ni1 pairs at 3.02 Å.", "This is the lowest state found from 25 collinear starts. The list's distances and energies, per Ni, are from rougher runs with fewer k-points, on one structure from earlier in the search, far from the final one. With the two compared states relaxed and with the full k-points, this state lies 3.7 meV per Ni below parallel spins. The list leaves out further states, from +79 up.", "This order ends lower than in the list, after a relaxation that strains the crystal by up to 5.0% and shifts atoms by up to 0.28 Å.", "Parallel spins gain 97 meV per Ni by a distortion that changes the crystal's symmetry, to which an opposed order led, and the comparison allows for that.", "The electrons with a U may settle in several states, and this is the lowest that a search found in this cell. The orbitals with a U have less symmetry than the starting structure, and the atoms were free to follow."]}}